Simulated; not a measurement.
{"property": "capture of carriers at a defect's level", "host": "monoclinic HfO₂", "formula": "HfO2", "space_group": "P2_1/c", "defect": "Sr on a site of Hf next to Ta on a site of Hf", "symbol": "Sr_Hf–Ta_Hf", "level": "(+2/+1)", "method": "Every value is calculated by DFT, and not measured, in our plane-wave PAW DFT code. Each is under its method's name: the screened hybrid HSE06; DD-r²SCAN, which is r²SCAN with a share of 1/ε∞ = 0.22 of unscreened exact exchange; the middle-range hybrid HISS; or plain r²SCAN, whose gap is too narrow. The cell has 144 sites, on r²SCAN's lattice, with one mean-value k-point and smooth cutoffs centred on 510 eV (HSE06 and HISS) and 540 eV (DD-r²SCAN and r²SCAN). Each charge's start came from a search of many sites, shapes and spins in r²SCAN and HSE06, on an earlier build. HSE06 relaxed those starts. To find two states that a downhill path joins, one charge's structure is then given the other charge and relaxed. Each method relaxed both states at those spins, and followed each along the line through the minima, with closed shells kept unpolarised. Lower electronic states were searched for at both minima's structures, and not at the other points. The points take a looser SCF tolerance than the default, which moved a test's energy by under 0.2 meV. Where the carrier leaves its orbital on the defect, the difference of the two curves is extended as a straight line. Levels have Kumagai and Oba's correction (Phys. Rev. B 89, 195205), and count from that method's own band edges. The ions beyond the cell are added, as a second vibration that a point charge displaces, to the relaxation energies, Huang–Rhys factors, light, barriers and cross-sections. Cross-sections follow Alkauskas, Yan and Van de Walle (Phys. Rev. B 90, 075202), on each method's anharmonic curves. All take HSE06's electron–phonon coupling with the bands within 26 meV of the edge, uncorrected for the cell's charge, and a point charge's Sommerfeld factor at HSE06's harmonic mean mass. That analysis is by our own code. There is no spin–orbit coupling, dispersion term, vibrational entropy or narrowing of the gap by vibrations.", "lab_check": {"result": "This kind missed most of the marks that were set before it was compared with measurements. Only its levels passed. The figures are HSE06's, mostly for Si, Ge and GaN, and no gate oxide or silicon nitride was checked.", "levels": "Passed in HSE06 and DD-r²SCAN, and missed in the other two. 55 of 57 were found, and missed by 0.13 eV on average (10% of the gap), and by up to 0.67. DD-r²SCAN's missed by 0.13, HISS's by 0.18 and r²SCAN's by 0.28. Differences within a host missed by 0.14 eV, which is 90% of their mean size, though those over 0.2 eV had the right sign in 93% of pairs. The only three in oxides (Ga₂O₃ and ZnO) were all about 0.4 eV too shallow (34 to 71% of their depth). HSE06's gaps of GaN and AlN are 8% too narrow, and the other hybrids' 5 to 16% too wide. Oxides' gaps may be further off.", "relaxation_energies": "Missed. 20 were too large by 0.17 eV on average (53% of the measured mean), as an offset and not a factor, and the other hybrids' were larger still. In GaN about 0.07 eV of that comes from how the measured ones are defined. Changes within a host were good to 28%, and those over 0.1 eV had the right sign in 96% of pairs. Ten phonon energies were 37% too low, largely as they leave out the ions beyond the cell.", "light": "Missed. All 16 energies were too low, by 0.45 eV on average (17%; DD-r²SCAN's missed by 12% and HISS's by 11%) and by up to 1.3 in ZnO, though changes over 0.2 eV within a host all had the right sign. Ten widths in GaN were within 11% on average, but their order was unreliable.", "cross_sections": "Missed badly. 30 of 44 got a value. The 16 that release under three times their relaxation energy were off by a median factor of 10, and by up to 10⁵. The other 14 were off by a median factor of about 6,000, and by up to 10¹⁰ or more, nearly all too low, as were all 7 at attractive centres.", "barriers": "Missed. The cross-sections' own had a value for only 11, which missed by 0.02 eV on average, or as much as their size. Of the 16 classical barriers on the curves, 8 were under 0.1 eV, and the rest were 0.12 to 2.3 eV. So a high barrier or a small cross-section here doesn't show that the real capture is slow."}, "known_error": "A random sample, of 69 levels of 25 defects, was repeated in HSE06 in a cell about twice as large, at one k-point. In gaps over 2 eV the levels moved by 0.3% of the gap on average, the relaxation energies by 1.5% of their mean and the barriers by 5% of theirs. In narrower gaps those were 1.3%, 7% and 27%, the last mostly in a few cases. Cross-sections typically moved under twofold, but at worst by over 10⁵ (in Ge). By the later, fuller set of those repeats, about one in nine distances between the minima, and one in seven Huang–Rhys factors, moved by 10% or more. Searching 26 crossings in all coordinates changed their barriers by about 20% of their mean, and lowered 5 by over 0.1 eV. In a small cell, VASP's HSE06 repeated 172 sums of the two relaxation energies to 0.3% of their mean in the wider gaps, and to 0.5% in the narrower. In one more it ended in another electronic state, and was 55% higher. A barrier that rests on an extended curve is rough. Searching 61 defects again, with three times the random moves, found a lower state at 7 of their 183 stable charges (4%).", "definitions": "Q is the mass-weighted distance along the straight line from the higher charge's minimum (x = 0) to the lower's (x = 1). A charge's relaxation energy is its energy at the other's structure above its own minimum. Its phonon energy is from the cell's curvature along Q about that minimum, and its Huang–Rhys factor counts the phonons in its relaxation. A barrier on the curves is the least classical energy at which the two states meet, with the carrier at its band's edge. Tunnelling or a crossing off the line can make a real activation energy far lower, and a repulsive centre's field adds to it. Marcus's is (released − λ)²/4λ, for the mean relaxation energy λ, where the two are within twofold. A capture is inverted if it releases more than the final charge's relaxation energy. Light's energies are vertical ones, between the level and that band's edge. They're given where they lie in the gap and both charges keep the carrier on the defect, and don't show that it glows. A width is at half height, for a Gaussian. It takes one vibration along the line for all those in the cell, and so is narrower than they would give wherever soft and stiff ones both take part. A cross-section is for direct capture by many phonons alone, into one final structure, and is the coefficient over √(3kT/m), with the density-of-states mass. It leaves out capture through excited or hydrogen-like states, other vibrations, Auger capture and light, so a real one can be far larger. The carrier is taken to be in its band, though many oxides trap holes by themselves. A host's atom between the sites, with an empty site beside it, has sometimes just swung aside by about 1 Å, with its bonds whole. A small v is a vacancy.", "notes_with_values_in_HSE06_unless_they_name_another_method": ["In this host HSE06 traps a hole with no defect, about 0.11 eV from its band's edge. So a defect binds one only by as much as its level is deeper than that.", "Some of these results are doubtful; see the notes after them."], "band_gap_eV": {"HSE06": 5.72, "DD-r²SCAN": 6.58, "HISS": 6.58, "r²SCAN": 4.59}, "level_above_valence_band_eV": {"HSE06": 0.36, "DD-r²SCAN": 0.83, "HISS": 0.85, "r²SCAN": -0.22}, "distance_between_the_minima_u½Å": {"HSE06": 3.03, "DD-r²SCAN": 3.08, "HISS": 3.15, "r²SCAN": 2.73}, "longest_move_of_an_atom_Å": {"HSE06": 0.3, "DD-r²SCAN": 0.25, "HISS": 0.21, "r²SCAN": 0.27}, "part_of_each_relaxation_energy_from_ions_beyond_the_cell_eV": 0.28, "states": [{"charge": 2, "net_spin_μB": 1, "structure_in_HSE06": "One Sr lies 0.35 Å from a 7-fold site of Hf, with 7 O at 2.30 to 2.58 Å. One Ta lies on a 7-fold site of Hf, with 7 O at 1.83 to 2.77 Å. Those two atoms are 3.27 Å apart. Of the host's other atoms, these have drawn together: O–O from 2.93 to 1.45 Å. Of the host's other atoms, these have drawn apart: Hf–O from 2.25 to 3.24 Å and O–Hf from 2.14 to 2.84 Å.", "relaxation_is_a_rough_one_from_an_extended_curve_in": "HSE06, DD-r²SCAN and r²SCAN", "relaxation_energy_eV": {"HSE06": 1.06, "DD-r²SCAN": 1.25, "HISS": 1.37, "r²SCAN": 0.97}, "phonon_energy_meV": {"HSE06": 30, "DD-r²SCAN": 30, "HISS": 31, "r²SCAN": 24}, "Huang_Rhys_factor": {"HSE06": 29.0, "DD-r²SCAN": 35.0, "HISS": 38.0, "r²SCAN": 32.0}}, {"charge": 1, "net_spin_μB": 0, "structure_in_HSE06": "One Sr lies 0.36 Å from a 7-fold site of Hf, with 7 O at 2.26 to 2.58 Å. One Ta lies on a 7-fold site of Hf, with 7 O at 1.83 to 2.76 Å. Those two atoms are 3.26 Å apart. Of the host's other atoms, these have drawn together: O–O from 2.93 to 1.45 Å. Of the host's other atoms, these have drawn apart: Hf–O from 2.25 to 3.23 Å and O–Hf from 2.14 to 2.84 Å.", "relaxation_energy_eV": {"HSE06": 1.45, "DD-r²SCAN": 1.45, "HISS": 1.48, "r²SCAN": 1.2}, "phonon_energy_meV": {"HSE06": 32, "DD-r²SCAN": 33, "HISS": 33, "r²SCAN": 31}, "Huang_Rhys_factor": {"HSE06": 40.0, "DD-r²SCAN": 39.0, "HISS": 40.0, "r²SCAN": 33.0}}], "electron_capture": {"reaction": "Sr_Hf–Ta_Hf(+2) + e⁻ → Sr_Hf–Ta_Hf(+1)", "centre": "attractive", "energy_released_eV": {"HSE06": 5.36, "DD-r²SCAN": 5.75, "HISS": 5.73, "r²SCAN": 4.81}, "barrier_rests_on_an_extended_curve_in": "HSE06 and r²SCAN", "barrier_on_the_curves_eV": {"DD-r²SCAN": "over 2.5", "HISS": "over 2.5"}, "Marcus's_barrier_eV": {"HSE06": "over 2.5", "DD-r²SCAN": "over 2.5", "HISS": "over 2.5", "r²SCAN": "over 2.5"}, "emitted_light_eV": {"HSE06": 3.91, "DD-r²SCAN": 4.31, "HISS": 4.25, "r²SCAN": 3.61}, "its_width_at_0_K_eV": {"HSE06": 0.61, "DD-r²SCAN": 0.58, "HISS": 0.58, "r²SCAN": 0.59}, "doubts_on_the_cross_section": "In HSE06 the capture releases over three times its relaxation energy, where one vibration gives far too little, and other routes usually take over. An attractive centre often captures much faster through its hydrogen-like states.", "direct_multiphonon_cross_section_at_300_K_cm²": {"HSE06": "under 1e-24", "DD-r²SCAN": "under 1e-24", "HISS": "under 1e-24", "r²SCAN": "under 1e-24"}, "in_HSE06": {"coupling_eV_per_u½Å": 0.0098, "coupling_taken_at": "Sr_Hf–Ta_Hf(+2)", "Sommerfeld_factor_at_300_K": 21.0}}, "hole_capture": {"reaction": "Sr_Hf–Ta_Hf(+1) + h⁺ → Sr_Hf–Ta_Hf(+2)", "centre": "repulsive", "energy_released_eV": {"HSE06": 0.36, "DD-r²SCAN": 0.83, "HISS": 0.85, "r²SCAN": -0.22}, "barrier_rests_on_an_extended_curve_in": "DD-r²SCAN and r²SCAN", "barrier_on_the_curves_eV": {"DD-r²SCAN": 0.04, "HISS": 0.06}, "Marcus's_barrier_eV": {"HSE06": 0.16, "DD-r²SCAN": 0.05, "HISS": 0.06, "r²SCAN": 0.4}, "absorbed_light_that_frees_the_carrier_eV": {"HSE06": 1.81, "DD-r²SCAN": 2.28, "HISS": 2.33, "r²SCAN": 0.97}, "direct_multiphonon_cross_section_at_300_K_cm²": {"HSE06": 2.6e-19, "DD-r²SCAN": 1.5e-17, "HISS": 7.7e-18, "r²SCAN": 1.4e-23}, "its_range_among_the_hybrids_in_decades": 1.8, "in_HSE06": {"coupling_eV_per_u½Å": 0.038, "coupling_taken_at": "Sr_Hf–Ta_Hf(+2)", "Sommerfeld_factor_at_300_K": 0.0014, "coefficient_at_300_K_cm³_per_s": 1.7e-12, "cross_section_cm²": {"150 K": 2.7e-21, "450 K": 2.3e-18}, "its_activation_energy_near_300_K_eV": 0.15}}, "agreement_between_methods": {"the_level_lies": {"in the gap's lower half": "HSE06, DD-r²SCAN and HISS", "outside the gap": "r²SCAN"}, "the_lower_barrier_on_the_curves_is": {"the hole's": "HSE06, DD-r²SCAN, HISS and r²SCAN"}, "the_electron's_capture_is": {"inverted": "HSE06, DD-r²SCAN, HISS and r²SCAN"}, "the_hole's_capture_is": {"not inverted": "HSE06, DD-r²SCAN, HISS and r²SCAN"}, "range_of_λ_among_the_hybrids_as_percent_of_its_mean": 12}, "atoms_in_HSE06": {"orbital_that_takes_the_carrier": "By Löwdin's projections at x = 0.5 and one k-point, which can make like atoms differ, it has 57% on O8 (mostly p) and 19% on O14 (mostly p), and 6% on the half of the atoms that is furthest from the defect.", "bonds_and_near_distances_that_change_most_Å_from_+2_to_+1": ["O8–O14 2.36 → 2.73", "Hf1–O8 2.246 → 2.054", "Hf2–O8 2.062 → 1.941", "Hf2–O15 2.164 → 2.269", "Hf2–O17 2.100 → 2.185", "Hf3–O14 2.196 → 2.113", "Hf1–O16 2.089 → 2.170"], "columns": "atom | place at x = 0, in Å from the defect's middle | move to x = 1, in Å | moments at x = 0 and 1, in μB | Bader charges likewise", "nearest_atoms": ["Sr1 | -1.08 0.09 -1.22 | 0.00 -0.01 0.01 | 0.03 0.00 | 1.62 1.61", "Ta1 | 1.08 -0.09 1.22 | 0.01 0.01 -0.01 | 0.00 0.00 | 3.04 3.04", "O1 | -0.43 0.91 0.98 | 0.00 0.01 0.00 | 0.00 0.00 | -1.24 -1.24", "O2 | 1.19 -0.89 -0.51 | 0.00 -0.02 0.01 | 0.00 0.00 | -1.32 -1.31", "O3 | -0.06 -1.58 1.76 | 0.00 0.01 0.00 | 0.00 0.00 | -1.32 -1.32", "O4 | 1.83 1.31 2.46 | 0.00 0.01 0.01 | 0.00 0.00 | -1.38 -1.38", "O5 | 2.18 -1.18 2.67 | 0.00 0.01 0.00 | 0.00 0.00 | -1.39 -1.39", "O6 | -2.12 -1.32 -2.71 | 0.00 0.00 -0.01 | 0.00 0.00 | -1.39 -1.39", "O7 | 2.25 1.43 -0.10 | -0.01 -0.02 0.01 | 0.00 0.00 | -1.40 -1.40", "O8 | -0.20 2.21 -1.69 | 0.09 -0.20 -0.20 | 0.67 0.00 | -0.91 -1.34", "O9 | -2.50 -1.36 0.09 | -0.02 -0.02 0.01 | 0.01 0.00 | -1.39 -1.39", "O10 | -2.46 1.41 -2.88 | -0.05 -0.01 0.00 | 0.00 0.00 | -1.40 -1.40", "O11 | -2.90 1.47 -0.06 | 0.00 0.00 0.01 | 0.00 0.00 | -1.40 -1.40", "O12 | 3.54 -1.13 0.47 | 0.00 0.01 0.00 | 0.00 0.00 | -0.73 -0.73", "O13 | 0.24 0.97 -4.40 | 0.03 0.00 -0.09 | 0.01 0.00 | -1.36 -1.36", "Hf1 | -0.92 2.55 -3.79 | 0.04 -0.06 0.06 | 0.01 0.00 | 2.77 2.77", "Hf2 | 1.72 2.94 -1.57 | -0.14 -0.02 -0.02 | 0.00 0.00 | 2.75 2.75", "O14 | 0.37 4.35 -0.90 | 0.06 0.13 0.02 | 0.22 0.00 | -1.23 -1.36", "O15 | 2.71 3.97 0.05 | 0.00 -0.01 0.02 | 0.00 0.00 | -1.41 -1.41", "Hf3 | 1.11 5.02 1.06 | 0.00 0.01 -0.01 | 0.01 0.00 | 2.77 2.77", "O16 | -1.57 3.98 -5.17 | 0.01 0.00 0.01 | 0.00 0.00 | -1.40 -1.41", "O17 | 3.19 4.07 -2.57 | -0.02 -0.01 0.00 | 0.00 0.00 | -1.40 -1.41"]}, "curves_in_HSE06": {"columns": "x | Q in u½Å | the cell's energy in eV above its own minimum, of Sr_Hf–Ta_Hf(+2) | of Sr_Hf–Ta_Hf(+1). Brackets mark a point that the curve leaves out, as one charge's electrons are changing their state there or before it, and a dash one that wasn't obtained.", "points": ["-1.53 | -4.63 | 2.616 | (7.656)", "-1.14 | -3.46 | 1.412 | 5.504", "-0.76 | -2.30 | 0.610 | 3.695", "-0.39 | -1.17 | 0.153 | 2.271", "0.00 | 0.00 | 0.000 | 1.170", "0.25 | 0.76 | 0.060 | 0.653", "0.50 | 1.52 | 0.228 | 0.288", "0.75 | 2.27 | 0.465 | 0.071", "1.00 | 3.03 | (0.578) | 0.000", "1.35 | 4.09 | (0.699) | 0.136", "1.74 | 5.26 | (1.127) | 0.593", "2.14 | 6.48 | (1.893) | 1.393", "2.57 | 7.78 | (3.056) | 2.593"]}, "host_crystal": {"primitive_cell_Å": ["5.1136 0.0000 -0.0068", "0.0000 5.1816 0.0000", "-0.8647 0.0000 5.2237"], "supercell_matrix": [[-1, 2, -1], [1, 2, 1], [2, -1, -1]], "nearest_image_Å": 12.4, "means_over_directions_in_r²SCAN": {"optical_permittivity": 4.55, "static_permittivity": 17.6, "mean_longitudinal_optical_phonon_meV": 83}, "masses_of_one_band_and_valley_in_HSE06": {"electron": {"density_of_states": 1.6, "harmonic_mean": 1.3}, "hole": {"density_of_states": 3.1, "harmonic_mean": 2.7}}}, "notes_on_the_results": {"notes_with_values_in_HSE06_unless_they_name_another_method": ["This Sr_Hf–Ta_Hf(+1) lies 0.37 eV above the lowest that was found at that charge, and so is metastable. The level between the two charges' lowest states is at -0.01 eV from the valence band's edge.", "In the search for starts this pair at +2 lay above its separated parts at every Fermi level, so there it isn't bound, and would last only while they can't move.", "In r²SCAN the level lies outside the gap, so one of the two charges would give up its carrier to a band.", "With no defect, this host traps two holes in HSE06 as an O–O bond, and this level is little deeper than that, if at all. "]}, "run_times": ["HSE06 relaxation and search for lower electronic states in our DFT code, 3 runs (144 atoms): 33 to 39 s each on one H100.", "HSE06 in our DFT code: both charges' relaxations, the points of both curves, and the searches for lower electronic states (144 atoms): 282 s on one H100.", "HSE06 relaxation of the perfect supercell, and band edges in the primitive cell, in our DFT code (144 atoms): 19 s on one H200.", "HSE06 electron–phonon couplings with the band edges in our DFT code (144 atoms): 129 s on one H100.", "DD-r²SCAN in our DFT code: both charges' relaxations, the points of both curves, and the searches for lower electronic states (144 atoms): 350 s on one H100.", "DD-r²SCAN relaxation of the perfect supercell, and band edges in the primitive cell, in our DFT code (144 atoms): 17 s on one H200.", "HISS in our DFT code: both charges' relaxations, the points of both curves, and the searches for lower electronic states (144 atoms): 349 s on one H100.", "HISS relaxation of the perfect supercell, and band edges in the primitive cell, in our DFT code (144 atoms): 49 s on one H200.", "r²SCAN in our DFT code: both charges' relaxations, the points of both curves, and the searches for lower electronic states (144 atoms): 1,516 s on 32 vCPUs (AMD EPYC 9755).", "r²SCAN relaxation of the perfect supercell, and band edges in the primitive cell, in our DFT code (144 atoms): 20 s on 32 vCPUs (AMD EPYC)."]}